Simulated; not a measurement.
{"formula": "Rb3Ac2ScS6", "space_group": "C2/m", "property": "orbital make-up of the electronic states", "method": {"name": "r²SCAN+rVV10, with Löwdin's projections of the states", "program": "our DFT code", "known_error": "In our tests on 61 crystals, our DFT code and VASP agreed within 0.05 eV on a centre and 1 point on a share nine times in ten, but another choice of orbitals often changes a share by 10 to 60% of itself, and typically moves a centre by 0.1 eV, or by 0.3 for an early metal's d and 0.7 for a metal's p."}, "notes": ["Our DFT code projects the states on free atoms' orbitals, made orthogonal by Löwdin's method, and our own script averages over energy, so counts and shares are approximate.", "A shell's centre is the mean energy of the middle 80% of its filled states, over all its element's atoms, and its marks are the means around their 10% and 90% points. Its count includes its share of the bonds, so a formally empty shell has one too.", "Energies are from the valence-band top, and states are counted down to −12 eV, or −17 for Rb 4p, Sc 3d, Ac 6d and S 3p. A shell may have gaps between its marks, so its centre is a mean and needn't be a level. Weight in a distant band can pull a mark far out, and the centre too.", "The shares of the highest filled and the lowest empty state are means over any states that are degenerate with them. Those within 0.3 eV can differ, since a flatter band nearby can outweigh that state.", "The rest of the states lies in shells that aren't named, such as most elements' outer s, or in no orbital, as between the atoms. Most metals' empty p shells aren't projected on, so their neighbours' counts and shares take in part of that weight.", "The d shells of Sc and Ac are wide enough to take in part of the neighbours' states, so their weight in the filled states can be too high.", "The f shell of Ac is empty in the free atom, so its count is mixed in from other states, and its weight in the filled states depends much on the projection.", "These states are calculated without spin–orbit coupling, which would split Rb 4p.", "The remaining notes are on the crystal's structure and ground state.", "The gap in r²SCAN+rVV10 is typically 20 to 30% too narrow, by our tests."], "structure": {"cell": {"a": 7.347, "b": 12.721, "c": 8.003, "beta": 107.88}, "sites": [["Rb", "2a", 0, 0, 0], ["Rb", "4g", 0, 0.3309, 0], ["Sc", "2d", 0, 0.5, 0.5], ["Ac", "4h", 0, 0.1664, 0.5], ["S", "4i", 0.2646, 0, 0.6982], ["S", "8j", 0.217, 0.3489, 0.6977]], "relaxed_in": "r²SCAN+rVV10", "starting_structure": "a calculated one from the Alexandria database"}, "values": {"filled_shells": {"Rb 4p": {"electrons_per_atom": 6.0, "centre_eV": -9.97, "lower_mark_eV": -10.6, "upper_mark_eV": -9.7}, "Sc 3d": {"electrons_per_atom": 1.5, "centre_eV": null, "lower_mark_eV": null, "upper_mark_eV": -0.8}, "Ac 6d": {"electrons_per_atom": 1.8, "centre_eV": null, "lower_mark_eV": null, "upper_mark_eV": -0.7}, "Ac 5f": {"electrons_per_atom": 0.5, "centre_eV": -2.13, "lower_mark_eV": -10.4, "upper_mark_eV": -0.2}, "S 3p": {"electrons_per_atom": 4.9, "centre_eV": -1.06, "lower_mark_eV": -2.1, "upper_mark_eV": -0.2}}, "shares_within_0.3_eV_of_the_valence_band_top_percent": {"S 3p": 89, "Ac 5f": 4, "Ac 6d": 2, "the rest": 4}, "shares_within_0.3_eV_of_the_conduction_band_bottom_percent": {"Sc 3d": 39, "Ac 6d": 36, "S 3p": 6, "Ac 5f": 1, "the rest": 17}, "shares_of_the_highest_filled_state_percent": {"S 3p": 90, "Ac 5f": 7, "Ac 6d": 1, "the rest": 2}, "shares_of_the_lowest_empty_state_percent": {"Ac 6d": 40, "Sc 3d": 35, "S 3p": 5, "the rest": 20}}, "ground_state": {"method": "r²SCAN+rVV10", "program": "our DFT code", "energy_above_hull_meV_per_atom": 42, "magnetic_order": "none"}, "notes_on_the_results": {"notes": ["Part of Sc 3d lies far down, among the s bands, which pull its lower mark down to −7.1 eV, and can pull its centre too, which comes out at −1.53 eV, so neither is given as a value.", "Part of Ac 6d lies far down, among the s bands, which pull its lower mark down to −11.1 eV, and can pull its centre too, which comes out at −3.16 eV, so neither is given as a value.", "The highest energy at which Rb 4p holds most of the states is −9.40 eV, and the next band begins 6.75 eV above that."]}, "run_times": {"this_property": ["Our DFT code, r²SCAN+rVV10 single point with density of states (12 atoms, 4×4×4 k-mesh, 648-point k-mesh for the density of states): 82 s on 16 vCPUs (Intel Xeon)."]}}